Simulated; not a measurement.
{"series": "recombinative desorption, as the strain changes (reaction: H* + H* → H₂(g); crystal: Si₀.₇₅Ge₀.₂₅; face: (001)-2×1; cover of the other sites: none; at neighbouring atoms of two dimers in one row (Si–H and Si–H))", "what_changes": "the strain", "about": "These values are gathered from the members' own records, and the series may have further members that aren't given here. A pair of members is compared in the methods that have both. The methods disagree on it if two put it in opposite orders, each by more than any stated margin, and it's otherwise too close to tell if one is within that margin. Signs are counted likewise. A percentage is null where the mean size is within the margin. Agreement between methods doesn't show that they're right.", "quantities": [{"quantity": "the barrier from the lowest earlier minimum on the surface to the saddle, in eV", "methods_and_checks": ["Plane-wave PAW DFT on slabs in the DFT code, with no zero-point terms. A learned potential proposed the structures, r²SCAN+rVV10 converged them, and any other method is a single point on those. This sort of step missed our check against measurements. Against 6 measured barriers to the desorption of H₂ from Si, Ge and diamond, and of HCl and HBr from Ge, with zero-point terms added and the lowest of our mechanisms for each, r²SCAN+rVV10 was off by 0.33 eV on average (15% of their mean size), and too high in 4. On the same structures the error was 0.34 eV (15%) in HSE06-D3(BJ), 0.43 eV (19%) in rev-vdW-DF2, 0.49 eV (21%) in RPBE. Of 8 differences over 0.3 eV between those cases, r²SCAN+rVV10 had the right sign in 8, and was off by 0.63 eV (39%) on average. Most of the references rest on desorption peaks with an assumed prefactor, and are uncertain by about 15%. The largest misses, on diamond, are each for one mechanism. RPBE has no dispersion term, so can put a state that dispersion binds, as it does a large adsorbed molecule, far too high. The methods' agreement is therefore also counted without it."], "members": [{"member": "that of growth on Si", "r²SCAN+rVV10": 1.97, "HSE06-D3(BJ)": 1.9, "rev-vdW-DF2": 1.75, "RPBE": 1.76}, {"member": "none", "r²SCAN+rVV10": 2.01, "HSE06-D3(BJ)": 1.94, "rev-vdW-DF2": 1.79, "RPBE": 1.8}], "agreement": {"margin": 0.03, "all methods but RPBE": {"on_each_member's_sign": {"agree": 2, "disagree": 0}, "on_each_pair's_order": {"agree": 1, "disagree": 0}}, "all methods": {"on_each_member's_sign": {"agree": 2, "disagree": 0}, "on_each_pair's_order": {"agree": 1, "disagree": 0}}, "HSE06-D3(BJ) against r²SCAN+rVV10": {"on_each_member's_sign": {"agree": 2, "disagree": 0}, "on_each_pair's_order": {"agree": 1, "disagree": 0}, "mean_difference": -0.07, "mean_absolute_difference_as_percent_of_the_mean_size": 3.5, "mean_absolute_difference_in_changes_between_members_as_percent_of_their_mean_size": 0.0}, "rev-vdW-DF2 against r²SCAN+rVV10": {"on_each_member's_sign": {"agree": 2, "disagree": 0}, "on_each_pair's_order": {"agree": 1, "disagree": 0}, "mean_difference": -0.22, "mean_absolute_difference_as_percent_of_the_mean_size": 11.1, "mean_absolute_difference_in_changes_between_members_as_percent_of_their_mean_size": 0.0}, "RPBE against r²SCAN+rVV10": {"on_each_member's_sign": {"agree": 2, "disagree": 0}, "on_each_pair's_order": {"agree": 1, "disagree": 0}, "mean_difference": -0.21, "mean_absolute_difference_as_percent_of_the_mean_size": 10.6, "mean_absolute_difference_in_changes_between_members_as_percent_of_their_mean_size": 0.0}}}, {"quantity": "the largest rise on the whole way from the reactants to the products, any desorption included, in eV", "methods_and_checks": ["Plane-wave PAW DFT on slabs in the DFT code, with no zero-point terms. A learned potential proposed the structures, r²SCAN+rVV10 converged them, and any other method is a single point on those. This sort of step missed our check against measurements. Against 6 measured barriers to the desorption of H₂ from Si, Ge and diamond, and of HCl and HBr from Ge, with zero-point terms added and the lowest of our mechanisms for each, r²SCAN+rVV10 was off by 0.33 eV on average (15% of their mean size), and too high in 4. On the same structures the error was 0.34 eV (15%) in HSE06-D3(BJ), 0.43 eV (19%) in rev-vdW-DF2, 0.49 eV (21%) in RPBE. Of 8 differences over 0.3 eV between those cases, r²SCAN+rVV10 had the right sign in 8, and was off by 0.63 eV (39%) on average. Most of the references rest on desorption peaks with an assumed prefactor, and are uncertain by about 15%. The largest misses, on diamond, are each for one mechanism. RPBE has no dispersion term, so can put a state that dispersion binds, as it does a large adsorbed molecule, far too high. The methods' agreement is therefore also counted without it."], "members": [{"member": "that of growth on Si", "r²SCAN+rVV10": 1.97, "HSE06-D3(BJ)": 1.9, "rev-vdW-DF2": 1.75, "RPBE": 1.76}, {"member": "none", "r²SCAN+rVV10": 2.01, "HSE06-D3(BJ)": 1.94, "rev-vdW-DF2": 1.79, "RPBE": 1.8}], "agreement": {"margin": 0.03, "all methods but RPBE": {"on_each_member's_sign": {"agree": 2, "disagree": 0}, "on_each_pair's_order": {"agree": 1, "disagree": 0}}, "all methods": {"on_each_member's_sign": {"agree": 2, "disagree": 0}, "on_each_pair's_order": {"agree": 1, "disagree": 0}}, "HSE06-D3(BJ) against r²SCAN+rVV10": {"on_each_member's_sign": {"agree": 2, "disagree": 0}, "on_each_pair's_order": {"agree": 1, "disagree": 0}, "mean_difference": -0.07, "mean_absolute_difference_as_percent_of_the_mean_size": 3.5, "mean_absolute_difference_in_changes_between_members_as_percent_of_their_mean_size": 0.0}, "rev-vdW-DF2 against r²SCAN+rVV10": {"on_each_member's_sign": {"agree": 2, "disagree": 0}, "on_each_pair's_order": {"agree": 1, "disagree": 0}, "mean_difference": -0.22, "mean_absolute_difference_as_percent_of_the_mean_size": 11.1, "mean_absolute_difference_in_changes_between_members_as_percent_of_their_mean_size": 0.0}, "RPBE against r²SCAN+rVV10": {"on_each_member's_sign": {"agree": 2, "disagree": 0}, "on_each_pair's_order": {"agree": 1, "disagree": 0}, "mean_difference": -0.21, "mean_absolute_difference_as_percent_of_the_mean_size": 10.6, "mean_absolute_difference_in_changes_between_members_as_percent_of_their_mean_size": 0.0}}}, {"quantity": "the reaction energy, in eV", "methods_and_checks": ["Plane-wave PAW DFT on slabs in the DFT code, with no zero-point terms. A learned potential proposed the structures, r²SCAN+rVV10 converged them, and any other method is a single point on those. This sort of step missed our check against measurements. Against 6 measured barriers to the desorption of H₂ from Si, Ge and diamond, and of HCl and HBr from Ge, with zero-point terms added and the lowest of our mechanisms for each, r²SCAN+rVV10 was off by 0.33 eV on average (15% of their mean size), and too high in 4. On the same structures the error was 0.34 eV (15%) in HSE06-D3(BJ), 0.43 eV (19%) in rev-vdW-DF2, 0.49 eV (21%) in RPBE. Of 8 differences over 0.3 eV between those cases, r²SCAN+rVV10 had the right sign in 8, and was off by 0.63 eV (39%) on average. Most of the references rest on desorption peaks with an assumed prefactor, and are uncertain by about 15%. The largest misses, on diamond, are each for one mechanism. RPBE has no dispersion term, so can put a state that dispersion binds, as it does a large adsorbed molecule, far too high. The methods' agreement is therefore also counted without it."], "members": [{"member": "that of growth on Si", "r²SCAN+rVV10": 1.78, "HSE06-D3(BJ)": 1.69, "rev-vdW-DF2": 1.51, "RPBE": 1.35}, {"member": "none", "r²SCAN+rVV10": 1.81, "HSE06-D3(BJ)": 1.71, "rev-vdW-DF2": 1.54, "RPBE": 1.39}], "agreement": {"margin": 0.03, "all methods but RPBE": {"on_each_member's_sign": {"agree": 2, "disagree": 0}, "on_each_pair's_order": {"agree": 0, "disagree": 0, "too_close_to_tell": 1}}, "all methods": {"on_each_member's_sign": {"agree": 2, "disagree": 0}, "on_each_pair's_order": {"agree": 0, "disagree": 0, "too_close_to_tell": 1}}, "HSE06-D3(BJ) against r²SCAN+rVV10": {"on_each_member's_sign": {"agree": 2, "disagree": 0}, "on_each_pair's_order": {"agree": 0, "disagree": 0, "too_close_to_tell": 1}, "mean_difference": -0.095, "mean_absolute_difference_as_percent_of_the_mean_size": 5.3, "mean_absolute_difference_in_changes_between_members_as_percent_of_their_mean_size": 33.3}, "rev-vdW-DF2 against r²SCAN+rVV10": {"on_each_member's_sign": {"agree": 2, "disagree": 0}, "on_each_pair's_order": {"agree": 0, "disagree": 0, "too_close_to_tell": 1}, "mean_difference": -0.27, "mean_absolute_difference_as_percent_of_the_mean_size": 15.0, "mean_absolute_difference_in_changes_between_members_as_percent_of_their_mean_size": 0.0}, "RPBE against r²SCAN+rVV10": {"on_each_member's_sign": {"agree": 2, "disagree": 0}, "on_each_pair's_order": {"agree": 0, "disagree": 0, "too_close_to_tell": 1}, "mean_difference": -0.425, "mean_absolute_difference_as_percent_of_the_mean_size": 23.7, "mean_absolute_difference_in_changes_between_members_as_percent_of_their_mean_size": 33.3}}}]}